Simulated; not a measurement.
{"formula": "HfZrCO", "space_group": "R3m", "property": "electric field gradients and quadrupole couplings", "method": {"name": "r²SCAN", "program": "dft", "known_error": "In our tests on 74 crystals, 83 quadrupole couplings of various elements lay typically 10% from the measured ones, and within 25% four times in five, though small ones can be far off."}, "notes": ["The gradients are for atoms at rest. Vzz is the tensor's principal value of largest size. A coupling is the size of eQVzz/h, for the isotope's tabulated quadrupole moment Q (Stone, IAEA, INDC(NDS)-0833, 2021).", "Spin–orbit coupling is left out, which can move the gradients at and beside Hf. In our tests it moved some heavy elements' by next to nothing, and Bi's in Bi₂Se₃ by over half."], "caution": "Some of these results are doubtful; see the notes after them.", "values": {"sites": {"Hf": {"Vzz_1e21_V_per_m2": 9.73, "asymmetry": 0.0, "isotope": "177Hf", "quadrupole_coupling_size_MHz": 793, "highest_NQR_line_MHz": 170}, "Zr": {"Vzz_1e21_V_per_m2": 2.03, "asymmetry": 0.0, "isotope": "91Zr", "quadrupole_coupling_size_MHz": 8.65, "highest_NQR_line_MHz": 2.59}, "C": {"Vzz_1e21_V_per_m2": 0.51, "asymmetry": 0.0}, "O": {"Vzz_1e21_V_per_m2": -0.95, "asymmetry": 0.0, "Vzz_axis": "along c", "isotope": "17O", "quadrupole_coupling_size_MHz": 0.589, "highest_NQR_line_MHz": 0.177}}}, "structure": {"cell": {"a": 3.26, "c": 16.213}, "sites": [["Hf", "3a", 0, 0, 0], ["Zr", "3a", 0, 0, 0.4855], ["C", "3a", 0, 0, 0.7398], ["O", "3a", 0, 0, 0.2456]], "relaxed_in": "r²SCAN", "starting_structure": "a calculated one, made by putting other elements into a structure from the Materials Project or the Crystallography Open Database and relaxing it with the learned potential PET-OMat"}, "ground_state": {"method": "r²SCAN", "program": "dft", "energy_above_hull_meV_per_atom": 80, "magnetic_order": "none"}, "notes_on_the_results": {"notes": ["By Löwdin's projections, O's p orbital along the axis of Vzz holds 1.67 electrons, and the two across it 1.67 each on average. These counts move charge from anions to cations, so they compare only between sites with like neighbours, and to about 0.03 electron. In our tests an imbalance of under 0.2 electron followed the gradient poorly.", "At Hf, Zr and C, a coarser mesh of k-points may change the gradient by up to a quarter, or by 0.04 × 10²¹ V/m² where it is small."]}, "run_times": {"this_property": ["r²SCAN single point with electric field gradients (4 atoms, 19,652 k-points): 27 s on 16 vCPUs (AMD EPYC).", "r²SCAN single point with electric field gradients (4 atoms, 8,788 k-points): 38 s on 4 vCPUs (AMD EPYC).", "r²SCAN single point (4 atoms, 4,000 k-points): 24 s on 4 vCPUs (AMD EPYC).", "Together these used 11 vCPU-minutes."]}}